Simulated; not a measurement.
{"formula": "Na2Ti2Sb2O", "space_group": "I4/mmm", "property": "relaxed structure and ground state", "method": {"name": "r²SCAN+D3", "program": "dft", "in_general": "The crystal is relaxed with density functional theory in a plane-wave PAW code, using r²SCAN+D3, with spin. That is r²SCAN, a meta-GGA functional, with the D3(BJ) correction for dispersion forces. DFT starts from a learned potential's guess (PET-MAD or PET-OMat) where that lies near the starting structure, and from the starting structure too where the guess goes far. A few collinear magnetic orders are tried wherever a moment survives, and the relaxation keeps the starting symmetry unless such an order lowers it. All this is at 0 K, for perfectly ordered crystals, without zero-point energy, spin–orbit coupling or a Hubbard U. D3 adds an attraction between pairs of atoms, whose strength goes by their elements and their numbers of neighbours. It is used with Becke–Johnson damping and without its three-body term. D4 has one, but its pair terms differ too, since they depend on charges and have other fitted numbers. In the binding between layers, chains or molecules, that difference outweighed the triples in about half of 38 crystals that we compared. For some elements the pairs' strength can change abruptly with the number of neighbours, which put steps of up to 75 meV per atom in the energies of their measured crystals as we scaled the cells. Such steps turned up with Cr, Mn, Fe, Co, Ni, Ge, Mo, Tc, Ru, Pd, In, Sn, W, Re, Tl and Pb, though seldom with some of them.", "caveats": ["The ground state's runs didn't search the filling of the open d or f shell, so a state of lower energy, perhaps with a gap, may have been missed."]}, "caution": "Some of these results are doubtful; see the notes after them.", "structure": {"cell": {"a": 4.146, "c": 16.251}, "sites": [["Na", "4e", 0, 0, 0.1812], ["Ti", "4c", 0, 0.5, 0], ["Sb", "4e", 0, 0, 0.3773], ["O", "2a", 0, 0, 0]], "relaxed_in": "r²SCAN+D3", "starting_structure": "a measured one from the Crystallography Open Database", "before_relaxation": {"space_group": "I4/mmm", "cell": {"a": 4.153, "c": 16.56}, "sites": [["Na", "4e", 0, 0, 0.1812], ["Ti", "4c", 0, 0.5, 0], ["Sb", "4e", 0, 0, 0.3785], ["O", "2a", 0, 0, 0]]}}, "values": {"volume_Å3_per_atom": 19.95, "density_g_per_cm3": 4.77, "formation_energy_eV_per_atom": -1.267, "band_gap_eV": 0.0, "magnetic_order": "antiferromagnetic", "net_spin_moment_μB_per_formula_unit": 0.0, "largest_atomic_spin_moment_μB": 0.51}, "measured": ["Measured at an unlisted temperature: a = 4.153 Å and c = 16.560 Å (Ozawa et al., Journal of Solid State Chemistry 153, 275, 2000; COD 1521710). The relaxed volume is 2.2% smaller. In the measured cell, the relaxed fractional coordinates put every atom within 0.02 Å of its measured place."], "notes_on_the_results": {"notes": ["Relaxed Na₂Ti₂Sb₂O: space group I4/mmm, 7 atoms in the primitive cell, 19.95 Å³ per atom, 4.77 g/cm³", "Neighbours: Na has 1 O at 2.94 Å and 5 Sb (4 at 3.08 and 1 at 3.19 Å). Ti has 2 O at 2.07 Å (180° apart), 4 Sb at 2.88 Å and 4 Ti at 2.93 Å. Sb has 4 Ti at 2.88 Å and 5 Na (4 at 3.08 and 1 at 3.19 Å). O has 4 Ti at 2.07 Å and 2 Na at 2.94 Å [OTi₄ square]. The shortest Na–Ti distance is 3.60 Å, Na–Na 3.69 Å and Sb–Sb 3.99 Å.", "Formation energy: −1.267 eV per atom, from bcc Na (space group Im-3m), ω-Ti (space group P6/mmm; r²SCAN+D3 puts this form 22 meV per atom lower than hcp Ti), rhombohedral Sb (space group R-3m) and O₂ molecules.", "Magnetism: antiferromagnetic, with no net moment. Spins are opposed in half of the Ti–Ti pairs at 2.93 Å and in half at 4.15 Å. The pairs that O bridges at over 140° are Ti–O–Ti at 4.15 Å (180°), all opposed. The moments within atomic spheres, whose radii are about 0.4 of each atom's shortest bond and so grow with it, are Ti ±0.51; Sb ±0.05 and 0.00 μB.", "This is the lowest state found from nine collinear starts. On the structure relaxed from parallel spins, rougher runs with fewer k-points give the states these energies in meV per Ti, by the share of Ti–Ti pairs that are opposed: this order (half at 2.94 Å, half at 4.15 Å and half at 8.11 Å), −21; none at 2.94 Å, none at 4.15 Å and all at 8.11 Å, −0.8; parallel, 0; all at 2.94 Å, none at 4.15 Å and none at 8.11 Å (0.2 μB on Ti), +6.0; half at 2.94 Å, all at 4.15 Å and none at 8.11 Å (0.3 μB on Ti), +29. With each relaxed and with the full k-points, this state lies 24 meV per Ti below parallel spins. The list leaves out further states, from −9.7 up.", "This order shifts atoms by up to 0.03 Å, which is averaged out in the structure above.", "Band gap (r²SCAN+D3): none, as the valence and conduction bands overlap, by at least 0.28 eV. The density of states at the Fermi level, averaged over about 0.1 eV, is 0.15 per eV per atom."]}, "run_times": {"this_calculation": ["r²SCAN+D3 single point, 8 runs: from 4 s (7 atoms, 243 k-points, light settings) to 27 s (7 atoms, 288 k-points, spin-polarised, light settings) on 4 vCPUs, summing to 2.1 min.", "r²SCAN+D3 single point, 7 runs (spin-polarised): from 5 s (14 atoms, 144 k-points, light settings) to 45 s (28 atoms, 180 k-points) on 16 vCPUs, summing to 2.3 min.", "r²SCAN+D3 relaxation, 2 runs (spin-polarised, 5 steps): 12 s (7 atoms, 243 k-points) and 1.7 min (28 atoms, 100 k-points) on 16 vCPUs (AMD EPYC).", "r²SCAN+D3 single point with band energies, 3 runs (28 atoms, 180 k-points, spin-polarised): from 56 s (bands at 53 k-points) to 4.1 min (bands at 117 k-points) on 16 vCPUs, summing to 6.1 min.", "s-dftd3, D3 dispersion energies at several volumes (7 atoms): 2 s on 4 vCPUs (Intel Xeon).", "Together these used 2.9 vCPU-hours."]}}